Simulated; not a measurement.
{"formula": "LaNi2Al9", "space_group": "I4_1/amd", "property": "optical response and colour of a metal", "method": {"name": "r²SCAN", "program": "dft", "known_error": "In our tests on 21 metals, its reflectance near 633 nm missed the measured one by 4 percentage points in the median, but by 19 to 28 in copper, TiN and AuAl₂, and in an earlier test by 38 in VN."}, "notes": ["The spectrum is that of independent particles, without local fields or spin–orbit coupling. The free electrons' damping isn't calculated, but taken as 0.1 eV. The transitions between bands are smeared by 0.1 eV, and their lifetimes, which would smooth peaks and dips, are left out.", "A reflectance is a flat surface's at normal incidence, and the colour is that of its mirror reflection in daylight. They and ε are means over polarisations. The film is free-standing and has that mean ε, and the sunlight is AM1.5G. The sphere is far smaller than the wavelength, and a value for a range is a mean over photon energy.", "r²SCAN misplaces the f levels of La, so the transitions from or to them are unreliable.", "The lowest plasmon is taken as the first energy at which ε₁ rises through zero with an ε₂ under 2, or under 5 if that zero is sharp. The strongest peak of energy loss can lie far higher. Over 8 eV ε₁ often grazes zero, so the plasmon can be many eV wide, and another zero could have counted. Its energy hasn't been tested against measurement."], "structure": {"origin_choice": 2, "cell": {"a": 10.541, "c": 6.978}, "sites": [["La", "4a", 0, 0.75, 0.125], ["Ni", "8d", 0, 0, 0.5], ["Al", "4b", 0, 0.25, 0.375], ["Al", "32i", 0.1232, 0.051, 0.1905]], "relaxed_in": "r²SCAN", "starting_structure": "a calculated one from the Alexandria database"}, "values": {"unscreened_plasma_energy_of_free_electrons_eV": 3.65, "least_unscreened_plasma_energy_over_polarisations_eV": 3.17, "polarisation_of_plasmon_and_onset": "along c", "lowest_plasmon_eV": 15.35, "interband_onset_eV": null, "reflectance_percent": {"450 nm": 62, "550 nm": 66, "633 nm": 64, "650 nm": 65}, "permittivity_at_633_nm": {"ε1": -7.2, "ε2": 28}, "interband_ε2": {"0.5 eV": 132, "0.75 eV": 82, "1 eV": 58, "1.25 eV": 49, "1.5 eV": 34, "2 eV": 28, "3 eV": 17, "5 eV": 7.1}, "plasmonic_quality_−ε1/ε2_at_633_nm": 0.26, "colour_CIELAB": {"L*": 85, "a*": -2, "b*": 3, "C*": 4}, "sunlight_absorbed_by_an_opaque_piece_percent": 31, "daylight_through_a_10_nm_film_percent": 16, "width_of_hyperbolic_range_eV": 0.0, "absorption_of_a_small_sphere_in_water_um2_per_um3": {"400 to 700 nm": 12, "700 to 1350 nm": 3.2}, "mean_interband_ε2_from_800_to_2500_nm": 66}, "ground_state": {"method": "r²SCAN", "program": "dft", "energy_above_hull_meV_per_atom": 29, "magnetic_order": "none"}, "notes_on_the_results": {"notes": ["The free electrons' plasma energy is 3.65 eV (3.2 across c and 4.5 along c). The plasmon is given for light polarised along c, where the crystal conducts best. With the transitions between bands, the lowest plasmon lies at 15.35 eV, where that polarisation's ε₁ rises through zero and ε₂, with the free electrons' part, is 0.26.", "For light polarised along c, the ε₂ of the transitions between bands is already over 1 at 0.3 eV, the lowest energy that is looked at, so no onset is given. A clear window, in which it stays under 1 just above the plasmon, is looked for only where the plasmon lies under 5 eV.", "At 633 nm, depending on the polarisation, it reflects 63% across c and 67% along c, a contrast of 4 points.", "The absorption of a small sphere of it in water has no strong, clear peak between 0.5 and 5 eV, but rises to 57 μm² per μm³ by 5 eV. The sphere's plasmon needs ε₁ near −3.5 and a small ε₂."]}, "run_times": {"this_property": ["r²SCAN single point with independent-particle optics (24 atoms, 160 k-points, 80-point k-mesh for the optics, 236 bands, k·p interpolation between the k-points): 2.6 min on 4 vCPUs (AMD EPYC)."]}}